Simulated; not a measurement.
{"formula": "PdCrO2", "space_group": "R-3m", "property": "barrier to an atom's migration", "of": {"atom": "O", "mechanism": "interstitial", "path": "the easiest"}, "method": {"name": "r²SCAN+U (U = 1 eV on Cr) in a supercell, on paths from nudged elastic bands in the learned potential PET-OMat", "program": "The DFT code, with UPET 0.3.1 and ASE 3.30 for the paths", "known_error": ""}, "notes": ["The barrier is the least energy, above the lowest form of one isolated interstitial, at which the hops that were found join into an endless path. The energy to make the interstitial, its binding to other defects, and zero-point motion are left out.", "The potential's own figures, the hops' lengths and the size corrections come from structures that the learned potential PET-OMat relaxed and DFT didn't. The potential was trained on PBE.", "Each energy has its own size correction, for the strain between the defect and its periodic copies, which the potential finds in a cell of 256 atoms.", "The search follows a limited number of forms and hops, and can miss a lower path.", "Fixed settings of the search for hops, unless a run says otherwise: BFGS relaxes the defect's forms to 0.015 eV/Å or for 150 steps, whichever comes first. Each hop is first relaxed halfway along, in up to 5 of the roomiest ways past the atoms in between. Only hops that may bear on a barrier, and a few more, get a band, by one of those ways. Another way gets one only if its middle lies below that band's top, so a lower way can be missed. A band starts with 5 to 9 images between its ends, and has springs of 1 eV/Å² and the improved tangent. FIRE moves it to 0.3 eV/Å or for 25 steps, and then, with its top image climbing and looser limits for the others, to 0.04 eV/Å or for 80 steps. A band that passes a resting place is split there. A top image that hasn't settled is then moved on its own, by BFGS. A hop is given up if its ends relax to other places, if over 0.12 eV/Å is left on its top image, or if an atom jumps over 2.2 Å between images. In a larger cell BFGS relaxes each form and saddle to 0.01 eV/Å or for 110 steps, with a saddle kept from moving along its unstable mode, or along its band if none is found. It counts as lost there if its fastest atom's distance to one of its 4 nearest neighbours changes by over 0.3 Å. Any band still running 120 minutes into the search is stopped, and so is any relaxation at 180 minutes.", "Fixed settings of the denser bands in PET-OMat: up to 12 hops that still have no saddle, and may decide the easiest path or the barrier that was asked for, get such bands from two starts, and keep the lower. Those have 7 to 35 images between their ends, whatever number the run has set, and springs of 5 eV/Å². FIRE moves them whole for up to 250 steps, and only then do their top images climb, by BFGS. They are given up 220 minutes into the search, and in this potential the search's other two limits on time are 180 minutes longer than usual.", "Fixed settings of DFT's correction of a hop: it takes up to 10 quasi-Newton steps, which start from the potential's force constants and move no atom over 0.2 Å. They end once the next is predicted to change the energy by under 0.02 eV, or 0.06 after the last that is allowed, and that change is added. A saddle whose first forces reach 0.15 eV/Å (rms) is also tested by a step off it, if any step is left.", "The remaining notes are on the crystal's structure and ground state.", "A non-collinear magnetic order, of which none was calculated, may be lower.", "r²SCAN+U can choose the wrong magnetic order, or give one to a crystal that really has none."], "caution": "Some of these results are doubtful; see the notes after them.", "structure": {"cell": {"a": 2.929, "c": 18.145}, "sites": [["Pd", "3a", 0, 0, 0], ["Cr", "3b", 0, 0, 0.5], ["O", "6c", 0, 0, 0.1106]], "relaxed_in": "r²SCAN+U (U = 1 eV on Cr)", "starting_structure": "a calculated one from the Materials Project"}, "values": {"barrier_eV": 1.06, "path_crosses_the_crystal": "in the ab plane", "hops_calculated_in_DFT": [{"between": "two like interstitial sites", "length_Å": 3.38, "direction": "along ⟨1 −1 0⟩", "saddle_above_the_lowest_form_eV": 1.06}, {"between": "two like interstitial sites", "length_Å": 1.69, "saddle_above_the_lowest_form_eV": 1.12}], "neighbours_of_the_moving_atom": {"at_the_limiting_saddle": "2 Pd at 1.89 Å and 4 O at 2.42 to 2.71 Å", "nearest_other_atom_there": "Pd at 2.58 Å", "nearest_Pd_there_had_they_not_moved": "1.46 to 1.50 Å"}, "size_correction_in_the_barrier_eV": -0.03, "by_the_learned_potential_alone": {"barrier_eV": 1.11, "energies_along_the_limiting_hop_without_size_correction_eV": [0.0, 0.49, 1.15, 0.37, 0.0, 0.35, 1.15, 0.4, 0.0, 1.15, 0.74, 0.18, 0.0], "limiting_hop_bows_by_Å": 1.5}}, "ground_state": {"method": "r²SCAN+U", "program": "dft", "energy_above_hull_meV_per_atom": 0, "magnetic_order": "antiferromagnetic"}, "notes_on_the_results": {"notes": ["The supercell has 64 atoms and repeats every 9.1 Å, with the crystal's lattice held. The interstitial is neutral, since the crystal comes out as a metal. If the real one has a gap, its interstitial may be charged, and have another barrier.", "As the potential relaxes it, without DFT, the interstitial is at (0.33, 0.67, 0.00), with 3 Pd at 1.95 Å, 1 Cr at 2.86 Å and 6 O at 2.61 to 2.71 Å.", "In the potential, and before any correction for the cell's size, the limiting hop has a resting place on the way, 1.15 eV below the saddle.", "The supercell's net moment is 0.2 μB with the interstitial at rest, and 0.2 at the saddle. Each was started from one pattern of spins, and other states of the spins or orbitals, which weren't searched, could shift the barrier. With a U and so small a gap there are many such states, so the two cells may have ended in unlike ones.", "On the potential's interstitial and saddle, r²SCAN+U found forces of 0.11 eV/Å (rms). Relaxing them in r²SCAN+U moved atoms by up to 0.06 Å. That took 1 step for the interstitial and 1 step for the saddle.", "Of 31 candidate hops, the potential has a finished band for 9. The search dropped 14 of the 31 beforehand, for lying over about 5 eV halfway or for sliding to another resting place. With no correction for the cell's size, it has the limiting hop's top at 1.15 eV. The lowest hops that this calculation left to the potential are one in which 2 atoms move together, by 2.68 and 2.57 Å, with its top at 4.35 eV; one in which 2 atoms move, but not in step, by 4.12 and 3.97 Å, at 5.89 eV; one in which 2 atoms move, but not in step, by 4.87 and 4.31 Å, at 5.89 eV by a path that bows 3.0 Å. Those with no finished band include one in which 2 atoms move, by 3.97 and 3.89 Å, whose roughly relaxed middle lies at 3.42 eV.", "No barrier is given for all three directions, since the search in the learned potential failed to reach the saddle of a hop that may decide the barrier.", "To the potential this lattice is squeezed, with a mean pressure of 8.5 GPa, which can shift its own values. PET-OMat learned the oxides and fluorides of Cr with a Hubbard U. PET-OMat takes no spins as input, and learned mostly from parallel ones.", "In the supercell the potential has 1.15 eV for the saddle that limits its own easiest path, and on the same structures, with no atom moved, a second potential, MACE-MPA-0, has 1.06 eV.", "The remaining notes are on the crystal's structure and ground state.", "In its magnetic order, a distortion strains the crystal by up to 0.4% and shifts atoms by up to 0.02 Å, which is averaged out in the structure that is given.", "The crystal comes out as a metal with its U, which suits insulators: a U favours moments, and an order of charges or orbitals that would open a gap can be missed."]}, "run_times": {"this_property": ["The learned potential PET-OMat, relaxations and nudged elastic bands for an interstitial's hops, then single points of the smaller cell in MACE-MPA-0 (65 atoms, at least 9 paths, minima and saddles relaxed again with 257 atoms): 4.0 h on 16 vCPUs (AMD EPYC).", "The learned potential PET-OMat, finite-difference Hessian to precondition DFT's steps, 3 runs (65 atoms): 52 to 54 s each on 4 vCPUs (AMD EPYC), summing to 2.6 min.", "r²SCAN+U single point, 6 runs (65 atoms, 80 k-points, spin-polarised): 4.5 to 6.9 min each on 16 vCPUs (AMD EPYC), summing to 34 min.", "Together these used 73 vCPU-hours."]}}